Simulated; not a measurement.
{"series": "BHF2* → BF2* + H*, on the clean faces of conductors", "what_changes": "the face", "about": "These values are gathered from the members' own records, and the series may have further members that aren't given here. A pair of members is compared in the methods that have both. The methods disagree on it if two put it in opposite orders, each by more than any stated margin, and it's otherwise too close to tell if one is within that margin. Signs are counted likewise. A percentage is null where the mean size is within the margin. Agreement between methods doesn't show that they're right.", "quantities": [{"quantity": "the reaction's energy, in eV", "methods_and_checks": ["Plane-wave PAW DFT. rev-vdW-DF2 made the structures and vibrations, from starts that learned potentials proposed, and r²SCAN+rVV10, optB88-vdW and RPBE are single points on those structures. optB88-vdW is close kin to rev-vdW-DF2, so their agreement shows little, and RPBE has no dispersion, so it binds large fragments too weakly. A star marks what is adsorbed. Each fragment is alone in its cell on a clean face, where a film that grows is crowded and rough. Energies are electronic, with no zero-point energy unless they say so. Against 9 binding energies of H, O and small molecules on Ru, Rh and Ir, derived from measurements, the mean absolute error was 0.33 eV (29% of the mean size) in rev-vdW-DF2, 0.49 (43%) in r²SCAN+rVV10, 0.33 (29%) in optB88-vdW and 0.29 (25%) in RPBE. In rev-vdW-DF2, all of them were too strong. RPBE's error is mostly that of NH₃ and two alkanes, which it binds too weakly or not at all. In rev-vdW-DF2, 7 differences between them of over 0.2 eV (0.61 on average) were 25% off, and 100% had the right sign. So rev-vdW-DF2 missed our pass mark (0.2 eV and 25%, with differences under 50% off and 85% right in sign). Trends between faces are barely tested. No measured case had a halogen, a precursor or a large ligand, or was on Mo or a compound."], "members": [{"member": "Ir(211)", "rev-vdW-DF2": -1.54, "r²SCAN+rVV10": -1.76, "optB88-vdW": -1.41, "RPBE": -1.39}, {"member": "Mo(110)", "rev-vdW-DF2": 0.01, "r²SCAN+rVV10": 0.02, "optB88-vdW": 0.01, "RPBE": -0.09}, {"member": "Mo(111)", "rev-vdW-DF2": -0.09, "r²SCAN+rVV10": -0.18, "optB88-vdW": -0.06, "RPBE": -0.12}, {"member": "Mo(321)", "rev-vdW-DF2": -0.17, "r²SCAN+rVV10": -0.24, "optB88-vdW": -0.17, "RPBE": -0.21}, {"member": "Pt(111)", "rev-vdW-DF2": -1.26, "r²SCAN+rVV10": -1.57, "optB88-vdW": -1.16, "RPBE": -0.84}, {"member": "Rh(100)", "rev-vdW-DF2": -1.15, "r²SCAN+rVV10": -1.42, "optB88-vdW": -1.05, "RPBE": -0.67}, {"member": "Ru(0001)", "rev-vdW-DF2": -0.13, "r²SCAN+rVV10": -0.11, "optB88-vdW": -0.12, "RPBE": -0.12}, {"member": "W(110)", "rev-vdW-DF2": 0.0, "r²SCAN+rVV10": 0.0, "optB88-vdW": 0.0, "RPBE": -0.1}], "agreement": {"margin": 0.05, "all methods but RPBE": {"on_each_member's_sign": {"agree": 6, "disagree": 0, "too_close_to_tell": 2}, "on_each_pair's_order": {"agree": 25, "disagree": 1, "too_close_to_tell": 2}}, "all methods": {"on_each_member's_sign": {"agree": 6, "disagree": 0, "too_close_to_tell": 2}, "on_each_pair's_order": {"agree": 21, "disagree": 1, "too_close_to_tell": 6}}, "r²SCAN+rVV10 against rev-vdW-DF2": {"on_each_member's_sign": {"agree": 6, "disagree": 0, "too_close_to_tell": 2}, "on_each_pair's_order": {"agree": 25, "disagree": 0, "too_close_to_tell": 3}, "mean_difference": -0.116, "mean_absolute_difference_as_percent_of_the_mean_size": 22.8, "mean_absolute_difference_in_changes_between_members_as_percent_of_their_mean_size": 21.6}, "optB88-vdW against rev-vdW-DF2": {"on_each_member's_sign": {"agree": 6, "disagree": 0, "too_close_to_tell": 2}, "on_each_pair's_order": {"agree": 25, "disagree": 0, "too_close_to_tell": 3}, "mean_difference": 0.0463, "mean_absolute_difference_as_percent_of_the_mean_size": 8.5, "mean_absolute_difference_in_changes_between_members_as_percent_of_their_mean_size": 8.5}, "RPBE against rev-vdW-DF2": {"on_each_member's_sign": {"agree": 6, "disagree": 0, "too_close_to_tell": 2}, "on_each_pair's_order": {"agree": 21, "disagree": 0, "too_close_to_tell": 7}, "mean_difference": 0.0988, "mean_absolute_difference_as_percent_of_the_mean_size": 30.6, "mean_absolute_difference_in_changes_between_members_as_percent_of_their_mean_size": 35.7}}}, {"quantity": "the barrier, as the rise from the reactants to the highest of them, the top and the products, in eV", "methods_and_checks": ["Plane-wave PAW DFT. rev-vdW-DF2 made the structures and vibrations, from starts that learned potentials proposed, and r²SCAN+rVV10, optB88-vdW and RPBE are single points on those structures. optB88-vdW is close kin to rev-vdW-DF2, so their agreement shows little, and RPBE has no dispersion, so it binds large fragments too weakly. A star marks what is adsorbed. Each fragment is alone in its cell on a clean face, where a film that grows is crowded and rough. Energies are electronic, with no zero-point energy unless they say so. Against 15 barriers of small molecules on Ru, Rh, Ir and NiAl, derived from measurements (three are those of functionals that match molecular beams, one of them RPBE), the mean absolute error was 0.41 eV (46% of the mean size) in rev-vdW-DF2, 0.50 (55%) in r²SCAN+rVV10, 0.35 (39%) in optB88-vdW and 0.16 (18%) in RPBE. On average rev-vdW-DF2 put the 7 from the gas 0.56 eV (77%) too low, the 5 splittings on the surface 0.29 eV (31%) too low and the 3 recombinations 0.28 eV (22%) too high. In rev-vdW-DF2, 29 differences between them of over 0.2 eV (0.87 on average) were 58% off, and 86% had the right sign. So rev-vdW-DF2 missed our pass mark (0.2 eV and 25%, with differences under 50% off and 85% right in sign). RPBE met it. Trends between faces are barely tested. No measured case had a halogen, a precursor or a large ligand, or was on Mo or a silicide."]}]}